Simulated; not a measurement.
{"formula": "Ba2ZnSe3", "space_group": "Pnma", "property": "Bader charges", "method": {"name": "r²SCAN+rVV10, with Bader's analysis of the density", "program": "our DFT code", "known_error": "In our tests on over 100 crystals, our DFT code's and VASP's mean charges of an element differed by 0.01 e in the median, and by about 0.3 e at most, in perchlorates, where our DFT code's match a calculation with all the electrons."}, "notes": ["Sites are numbered by element in the order of the structure's list, and are given only where an element's atoms differ by 0.05 e or more.", "A Bader charge is not an oxidation state: in a salt it's usually smaller, and in an alloy it also counts how the atoms share the space.", "Our own script averages the atoms' charges, and gives any maximum of the density on a bond between two like atoms of a non-metal or metalloid to those atoms.", "The remaining notes are on the crystal's structure and ground state.", "The gap in r²SCAN+rVV10 is typically 20 to 30% too narrow, by our tests."], "structure": {"cell": {"a": 9.105, "b": 4.402, "c": 17.648}, "sites": [["Ba", "4c", 0.0816, 0.25, 0.2121], ["Ba", "4c", 0.2505, 0.25, 0.9562], ["Zn", "4c", 0.1372, 0.25, 0.6355], ["Se", "4c", 0.1823, 0.25, 0.7731], ["Se", "4c", 0.375, 0.25, 0.5708], ["Se", "4c", 0.4934, 0.25, 0.1017]], "relaxed_in": "r²SCAN+rVV10", "starting_structure": "a calculated one from the Materials Project"}, "values": {"mean_charges_e": {"Ba": 1.45, "Zn": 0.75, "Se": -1.21}, "charges_of_unlike_sites_e": {"Se1": -1.25, "Se2": -1.23, "Se3": -1.16}, "mean_basin_volumes_Å3": {"Ba": 27.3, "Zn": 14.7, "Se": 35.9}}, "ground_state": {"method": "r²SCAN+rVV10", "program": "our DFT code", "energy_above_hull_meV_per_atom": 0, "magnetic_order": "none"}, "run_times": {"this_property": ["Our DFT code, r²SCAN+rVV10 single point with Bader charges (24 atoms, 72 k-points): 28 s on 16 vCPUs (AMD EPYC)."]}}